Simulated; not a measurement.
{"title": "GeH₃CH₃(g) → GeH₂CH₃* + H*, at an adatom and the nearest rest atom (bare Ge and bare Ge) on Ge(111)-2×2 with adatoms", "sort": "dissociative adsorption", "process": "epitaxy on Ge from the vapour, or its doping, pretreatment or contamination", "equation": "GeH₃CH₃(g) → GeH₂CH₃* + H*", "surface": "Ge(111)-2×2 with adatoms: one adatom over a second-layer atom (the T4 site) and one rest atom in each 2×2 unit, as a model of the clean face's larger reconstruction. It is clean. The site is an adatom and the nearest rest atom (Ge and Ge), which are bare. In the equation, * marks a group on the surface.", "molecules": ["methylgermane"], "series": [{"series": "dissociative adsorption, as the reaction changes (crystal: Ge; face: (111)-2×2 with adatoms; cover of the other sites: none; at an adatom and the nearest rest atom (bare Ge and bare Ge))", "what_changes": "the reaction", "here": "GeH₃CH₃(g) → GeH₂CH₃* + H*"}, {"series": "dissociative adsorption, as the crystal changes (reaction: GeH₃CH₃(g) → GeH₂CH₃* + H*; face: (111)-2×2 with adatoms; cover of the other sites: none; site: an adatom and the nearest rest atom)", "what_changes": "the crystal", "here": "Ge, at an adatom and the nearest rest atom (bare Ge and bare Ge)"}, {"series": "dissociative adsorption, as the face changes (reaction: GeH₃CH₃(g) → GeH₂CH₃* + H*; crystal: Ge; cover of the other sites: none)", "what_changes": "the face", "here": "(111)-2×2 with adatoms, at an adatom and the nearest rest atom (bare Ge and bare Ge)"}], "method": {"slab": "The slab has 8 atomic layers, and was built at the bulk's r²SCAN+rVV10 lattice constants. Its lowest two layers are held, as is the underside's ending of H. The top's reconstruction and cover were chosen, and weren't tested against others. For this record DFT relaxed all but the 36 held atoms of the slab's 111 (Ge₉₉H₁₂), in a periodic cell of 13.86 by 13.86 Å at 60° (1.66 nm²) that is 30 Å high.", "dft": "Plane-wave PAW DFT in our DFT code, with a cutoff of 510 eV (around which the plane waves fade out), a 2×2 mesh of k-points shifted from Γ by 0.5 and 0.5 of a step, Gaussian smearing of 0.02 eV and a dipole correction. Each gas is one molecule in a box, at the same cutoff. Structures were converged on r²SCAN+rVV10's own forces, to 0.03 eV/Å unless a doubt says otherwise, by our optimiser, in which a learned potential only chooses the next point. Each energy is then a single point with a search for lower electronic states, magnetic ones included. The values in HSE06-D3(BJ), rev-vdW-DF2 and RPBE are such single points on r²SCAN+rVV10's structures, and not those methods' own minima or saddles. RPBE has no dispersion term, so can put a state that dispersion binds, as it does a large adsorbed molecule, far too high.", "search": "Paths were searched with the potential PET-MAD (PET-MAD-S 1.6, learned from r²SCAN without spin), with D3(BJ) added. From 4 choices of reacting atoms it relaxed 112 poses with the bonds half made, tried to climb from 16 of them to saddles, and drove the bonds from 10 other starts, and found 24 paths, repeats included. The choices were of these sorts: GeH₂CH₃ goes to the Ge adatom and H to the Ge rest atom; GeH₂CH₃ goes to the Ge rest atom and H to the Ge adatom. 6 of the lowest paths were then tried in DFT. The record gives one that runs downhill from the gas if there is one, and otherwise the lowest, preferring those without side reactions. Each saddle has a negative curvature in DFT, and was followed down on both sides. A lower path, or another reaction altogether, may exist. Any barrier between the gas and the path's start wasn't searched for in DFT.", "zero_point_terms": "They are harmonic, from the vibrations of 17 atoms at and around the reacting bonds, with all the others held. Each is for r²SCAN+rVV10's own states, and needn't suit a method whose value is between others.", "warnings": "The optimiser's points go through the program's interface for dynamics, which can warn of a trajectory's energy whenever the search jumps to an unrelated structure. A real change of electronic state at a given structure shows against its single point, and is then listed as a doubt."}, "known_errors": ["This sort of step missed our check against measurements. Against 3 measured activation energies of hydrides' and HCl's sticking on Si(001) and Ge(001), with zero-point terms added and the lowest of our mechanisms for each, r²SCAN+rVV10 was off by 0.33 eV on average (98% of their mean size), and too low in each. On the same structures the error was 0.26 eV (77%) in HSE06-D3(BJ), 0.21 eV (62%) in rev-vdW-DF2, 0.19 eV (57%) in RPBE. An apparent activation energy of sticking is only a rough measure of the saddle's energy from the gas.", "In 94 random steps of this kind, a second search with two to four times the tries found a path more than 0.1 eV lower, or one with no barrier, in 6, where barriers averaged 1.0 eV. Six slower ones hadn't ended, and neither search can find a mechanism that wasn't among its routes.", "On our structures, mostly of non-metals, VASP's single points repeated 133 of r²SCAN+rVV10's barriers to 0.008 eV on average (1% of their mean size), and 159 reaction energies to 0.012 eV (1%). A finer k-mesh moved such values by under 0.01 eV on average (under 1%), and by 0.17 eV at most.", "Energies are electronic ones, extrapolated to no smearing, with no zero-point, thermal or entropy terms and no spin–orbit coupling. They hold for this slab and coverage, and the slab's size wasn't varied for this case."], "doubts": ["Some of these results are doubtful; see the notes after them."], "reacting_bonds": {"site_and_mechanism": "GeH₂CH₃ goes to the Ge rest atom and H to the Ge adatom", "bonds_to_form": ["Ge112–Ge3", "H117–Ge110"], "bonds_to_break": ["Ge112–H117"]}, "outcome": "One saddle was found on the path.", "values": [{"quantity": "barrier", "definition": "The energy of the saddle less that of the path's start.", "eV": {"r²SCAN+rVV10": 0.76, "HSE06-D3(BJ)": 0.77, "rev-vdW-DF2": 0.84, "RPBE": 1.01}, "agreement": "The slab's 3 methods with dispersion span 0.08 eV, or 11% of r²SCAN+rVV10's value.", "zero_point_term_to_add_eV": {"r²SCAN+rVV10": -0.06}}, {"quantity": "saddle's energy from the gas", "definition": "The energy of the saddle less that of the reactants apart. It's negative where the saddle lies below the gas's level.", "eV": {"r²SCAN+rVV10": 0.45, "HSE06-D3(BJ)": 0.33, "rev-vdW-DF2": 0.55, "RPBE": 1.19}, "agreement": "The slab's 3 methods with dispersion agree on the sign, and span 0.22 eV, or 49% of r²SCAN+rVV10's value. RPBE, without dispersion, has the same sign as r²SCAN+rVV10.", "zero_point_term_to_add_eV": {"r²SCAN+rVV10": -0.05}}, {"quantity": "reverse barrier", "definition": "The energy of the saddle less that of the path's end.", "eV": {"r²SCAN+rVV10": 1.56, "HSE06-D3(BJ)": 1.66, "rev-vdW-DF2": 1.32, "RPBE": 1.49}, "agreement": "The slab's 3 methods with dispersion span 0.34 eV, or 22% of r²SCAN+rVV10's value.", "zero_point_term_to_add_eV": {"r²SCAN+rVV10": -0.06}}, {"quantity": "largest rise", "definition": "Each method's own largest rise from one state to a later one, between the reactants and the products, among the states that it calculated. In r²SCAN+rVV10 it's from the path's start to the saddle.", "eV": {"r²SCAN+rVV10": 0.76, "HSE06-D3(BJ)": 0.77, "rev-vdW-DF2": 0.84, "RPBE": 1.19}, "agreement": "The slab's 3 methods with dispersion span 0.08 eV, or 11% of r²SCAN+rVV10's value.", "zero_point_term_to_add_eV": {"r²SCAN+rVV10": -0.06}}, {"quantity": "adsorption energy", "definition": "The energy of the path's start less that of the reactants apart. It's negative where the gas binds, before it reacts. Only places near the reacting sites were searched.", "eV": {"r²SCAN+rVV10": -0.31, "HSE06-D3(BJ)": -0.44, "rev-vdW-DF2": -0.29, "RPBE": 0.18}, "agreement": "The slab's 3 methods with dispersion agree on the sign, and span 0.15 eV, or 48% of r²SCAN+rVV10's value. RPBE, without dispersion, has the opposite sign to r²SCAN+rVV10.", "zero_point_term_to_add_eV": {"r²SCAN+rVV10": 0.01}}, {"quantity": "reaction energy", "definition": "The energy of the path's end less that of the reactants apart. It's negative where the step releases energy. The product is the minimum in which this path ends, and may not be the lowest.", "eV": {"r²SCAN+rVV10": -1.11, "HSE06-D3(BJ)": -1.33, "rev-vdW-DF2": -0.77, "RPBE": -0.3}, "agreement": "The slab's 3 methods with dispersion agree on the sign, and span 0.56 eV, or 50% of r²SCAN+rVV10's value. RPBE, without dispersion, has the same sign as r²SCAN+rVV10.", "zero_point_term_to_add_eV": {"r²SCAN+rVV10": 0.01}}], "rate_constants": {"about": "log₁₀ of rates in s⁻¹ over one saddle at one site, by harmonic transition-state theory. Each takes its method's energies, and r²SCAN+rVV10's quantum vibrations of the atoms that the zero-point terms cover, with those under 50 cm⁻¹ raised to that. The spread is that of the methods with dispersion. It isn't the whole error, since tunnelling, other paths, anharmonic motion and the other atoms' entropy are left out. None is given where a barrier is too low for the theory, or from a molecule that the method binds by under 3kT. They haven't been checked against measurements, and aren't rates of growth or etching.", "tables": [{"of": "From the gas over the saddle. It's for a free site and an ideal gas at 1 Torr, and holds while adsorbed molecules mostly desorb again. None is given where they would mostly fill the site.", "rates": [{"celsius": 300, "log10_per_second": {"r²SCAN+rVV10": -2.7, "HSE06-D3(BJ)": -1.7, "rev-vdW-DF2": -3.6, "RPBE": -9.2}, "spread_in_decades": 1.9}, {"celsius": 400, "log10_per_second": {"r²SCAN+rVV10": -2.1, "HSE06-D3(BJ)": -1.3, "rev-vdW-DF2": -2.9, "RPBE": -7.6}, "spread_in_decades": 1.6}, {"celsius": 500, "log10_per_second": {"r²SCAN+rVV10": -1.6, "HSE06-D3(BJ)": -0.9, "rev-vdW-DF2": -2.3, "RPBE": -6.4}, "spread_in_decades": 1.4}]}, {"of": "From the path's start over the saddle. The molecule can desorb instead, so this doesn't rank gases by how readily they react.", "rates": [{"celsius": 300, "log10_per_second": {"r²SCAN+rVV10": 4.7, "HSE06-D3(BJ)": 4.6, "rev-vdW-DF2": 4.0, "RPBE": null}, "spread_in_decades": 0.7}, {"celsius": 400, "log10_per_second": {"r²SCAN+rVV10": 5.6, "HSE06-D3(BJ)": 5.5, "rev-vdW-DF2": 5.0, "RPBE": null}, "spread_in_decades": 0.6}, {"celsius": 500, "log10_per_second": {"r²SCAN+rVV10": 6.3, "HSE06-D3(BJ)": 6.2, "rev-vdW-DF2": 5.7, "RPBE": null}, "spread_in_decades": 0.6}]}, {"of": "Backwards from the path's end over the saddle.", "rates": [{"celsius": 300, "log10_per_second": {"r²SCAN+rVV10": -0.6, "HSE06-D3(BJ)": -1.5, "rev-vdW-DF2": 1.5, "RPBE": 0.1}, "spread_in_decades": 3.0}, {"celsius": 400, "log10_per_second": {"r²SCAN+rVV10": 1.4, "HSE06-D3(BJ)": 0.6, "rev-vdW-DF2": 3.2, "RPBE": 1.9}, "spread_in_decades": 2.6}, {"celsius": 500, "log10_per_second": {"r²SCAN+rVV10": 2.9, "HSE06-D3(BJ)": 2.2, "rev-vdW-DF2": 4.4, "RPBE": 3.3}, "spread_in_decades": 2.2}]}]}, "states": {"about": "All of these are r²SCAN+rVV10's, unless a key names another method. An atom's number is its place in the cell, and a bonded neighbour is any atom within about 1.3 times the sum of the covalent radii, which at a saddle can be a mere contact. Energies count from the surface before the step, with any arriving gas far away. An imaginary wavenumber is from DFT's curvature along a direction that the optimiser's model gave, so its size is a lower limit. Stiff vibrations are the harmonic ones above 1300 cm⁻¹, of the atoms around the reacting bonds alone. Bader's charges are left out where their basins were doubtful, and on a slab with covalent bonds between like atoms, where their signs can mislead. Löwdin's are on another scale, and are too positive by the electrons that their orbitals miss, as their mean shows. A slab's gap and edges are those of the whole thin slab at its k-points, surface states and underside included, so they aren't the material's own. Those points omit Γ, so they can overstate even the slab's gap, and serve only to compare states. Where a molecule has no bound empty level, its LUMO is a state of its box. The dipole is the whole cell's, and is positive where its positive end is on top.", "in_order": [{"state": "the surface before the step", "is": "a minimum", "bonded_neighbours_Å": {"Ge3": "Ge14 2.48, Ge17 2.48, Ge15 2.48", "Ge110": "Ge16 2.59, Ge2 2.62, Ge4 2.63, Ge6 2.63"}, "loewdin_charges_e": {"Ge3": -0.09, "Ge110": 0.11, "mean of all atoms": 0.03}, "gap_eV": {"r²SCAN+rVV10": 0.6, "HSE06-D3(BJ)": 0.87}, "band_edges_from_the_vacuum_eV": {"r²SCAN+rVV10": {"highest_filled": -4.81, "lowest_empty": -4.21}, "HSE06-D3(BJ)": {"highest_filled": -4.88, "lowest_empty": -4.01}}, "dipole_e_Å": -0.26}, {"state": "the arriving gas", "is": "a molecule of GeCH₆", "lengths_Å": {"Ge112–H117": 1.53}, "stiff_vibrations_per_cm": [1464, 1466, 2139, 2143, 2143, 3051, 3137, 3138], "bonded_neighbours_Å": {"Ge112": "H118 1.53, H119 1.53, H117 1.53, C113 1.94", "H117": "Ge112 1.53"}, "loewdin_charges_e": {"Ge112": 0.56, "H117": -0.06, "mean of all atoms": 0.04}, "homo_lumo_gap_eV": {"r²SCAN+rVV10": 7.77, "HSE06-D3(BJ)": 7.98}}, {"state": "the path's start", "is": "a minimum", "energy_eV": -0.31, "lengths_Å": {"Ge112–Ge3": 4.48, "H117–Ge110": 3.65, "Ge112–H117": 1.53}, "stiff_vibrations_per_cm": [1451, 1454, 2122, 2130, 2133, 3040, 3115, 3130], "bonded_neighbours_Å": {"Ge3": "Ge15 2.48, Ge17 2.48, Ge14 2.48", "Ge110": "Ge16 2.59, Ge2 2.62, Ge4 2.63, Ge6 2.63", "Ge112": "H118 1.53, H117 1.53, H119 1.53, C113 1.94", "H117": "Ge112 1.53"}, "loewdin_charges_e": {"Ge3": -0.09, "Ge110": 0.11, "Ge112": 0.54, "H117": -0.06, "mean of all atoms": 0.03}, "gap_eV": {"r²SCAN+rVV10": 0.59, "HSE06-D3(BJ)": 0.86}, "dipole_e_Å": -0.28}, {"state": "the saddle", "is": "a saddle", "energy_eV": 0.45, "lengths_Å": {"Ge112–Ge3": 2.75, "H117–Ge110": 1.9, "Ge112–H117": 1.79}, "angles_deg": {"H117–Ge112–Ge3": 140, "Ge112–H117–Ge110": 114}, "imaginary_wavenumber_per_cm": 169, "stiff_vibrations_per_cm": [1447, 1449, 1882, 2130, 3045, 3132, 3147], "bonded_neighbours_Å": {"Ge3": "Ge15 2.45, Ge14 2.46, Ge17 2.46, Ge112 2.75", "Ge110": "H117 1.90, Ge2 2.64, Ge6 2.65, Ge4 2.75, Ge16 2.78", "Ge112": "H119 1.52, H118 1.55, H117 1.79, C113 1.94, Ge3 2.75", "H117": "Ge112 1.79, Ge110 1.90"}, "loewdin_charges_e": {"Ge3": -0.08, "Ge110": 0.17, "Ge112": 0.56, "H117": -0.1, "mean of all atoms": 0.03}, "gap_eV": {"r²SCAN+rVV10": 0.55, "HSE06-D3(BJ)": 0.82}, "dipole_e_Å": 0.04}, {"state": "the path's end", "is": "a minimum", "energy_eV": -1.11, "lengths_Å": {"Ge112–Ge3": 2.43, "H117–Ge110": 1.55, "Ge112–H117": 4.56}, "stiff_vibrations_per_cm": [1451, 1453, 1956, 2084, 2095, 3038, 3128, 3129], "bonded_neighbours_Å": {"Ge3": "Ge112 2.43, Ge17 2.43, Ge15 2.43, Ge14 2.43", "Ge110": "H117 1.55, Ge6 2.58, Ge2 2.58, Ge4 2.59, Ge16 2.90", "Ge112": "H119 1.53, H118 1.53, C113 1.95, Ge3 2.43", "H117": "Ge110 1.55"}, "loewdin_charges_e": {"Ge3": 0.0, "Ge110": 0.16, "Ge112": 0.46, "H117": -0.03, "mean of all atoms": 0.03}, "gap_eV": {"r²SCAN+rVV10": 0.52, "HSE06-D3(BJ)": 0.78}, "dipole_e_Å": -0.07}]}, "structures": {"about": "Positions in Å of the reacting groups and the atoms that hold them, with the vacuum along +z. The slab is periodic in its plane, so two bonded atoms may be printed a cell apart. The minima and saddles are r²SCAN+rVV10's.", "the path's start": "Ge2 9.28 0.10 18.03; Ge3 5.75 2.02 18.76; Ge4 12.59 2.01 18.03; Ge6 9.28 3.92 18.03; Ge14 6.83 0.16 17.51; Ge15 3.62 2.01 17.50; Ge16 10.38 2.02 16.87; Ge17 6.83 3.86 17.50; Ge110 10.38 2.01 19.47; Ge112 7.59 -0.64 21.87; C113 8.27 -2.33 21.18; H114 8.88 -2.14 20.30; H115 8.88 -2.83 21.93; H116 7.44 -2.98 20.90; H117 8.74 0.28 22.24; H118 6.73 0.06 20.82; H119 6.73 -0.88 23.12", "the saddle": "Ge2 9.31 0.14 18.05; Ge3 5.73 2.00 18.49; Ge4 12.57 2.00 18.18; Ge6 9.31 3.87 18.05; Ge14 6.88 0.09 17.45; Ge15 3.49 2.01 17.48; Ge16 10.44 2.01 16.89; Ge17 6.87 3.92 17.45; Ge110 10.26 2.00 19.67; Ge112 7.34 1.95 20.72; C113 6.85 0.22 21.47; H114 7.23 -0.56 20.82; H115 7.31 0.12 22.46; H116 5.77 0.14 21.55; H117 9.08 1.99 21.16; H118 8.01 2.11 19.34; H119 6.86 3.22 21.42", "the path's end": "Ge2 9.39 0.20 18.12; Ge3 5.78 2.01 18.25; Ge4 12.46 2.00 18.11; Ge6 9.38 3.81 18.10; Ge14 6.96 0.03 17.49; Ge15 3.48 2.01 17.46; Ge16 10.39 2.00 16.77; Ge17 6.96 3.98 17.45; Ge110 10.39 2.02 19.67; Ge112 5.84 2.20 20.66; C113 5.69 0.48 21.57; H114 6.45 -0.21 21.22; H115 5.80 0.62 22.65; H116 4.71 0.04 21.38; H117 10.36 2.03 21.22; H118 7.16 2.87 21.04; H119 4.70 3.12 21.10"}, "notes_on_the_results": {"doubts": ["Another proposed path, which might be lower, came to nothing in DFT. It reacted in another way first."]}, "run_times": ["relaxations with the learned potential PET-MAD and D3(BJ) (111 atoms): 57 s on 8 vCPUs (AMD EPYC).", "search for the step's paths with the learned potential PET-MAD and D3(BJ) (119 atoms): 2,105 s on 16 vCPUs (AMD EPYC).", "r²SCAN+rVV10 relaxation in our DFT code, with the learned potential PET-MAD choosing the steps, 4 runs (111 to 119 atoms): 97 to 390 s each on 16 vCPUs (AMD EPYC, Intel Xeon).", "r²SCAN+rVV10 single point in our DFT code, with a search for lower electronic states, 7 runs (111 to 119 atoms): 331 to 1,575 s each on 16 vCPUs (AMD EPYC, AMD EPYC 9755, Intel Xeon).", "r²SCAN+rVV10 relaxation of a molecule in our DFT code, with the learned potential PET-MAD choosing the steps (8 atoms): 17 s on 8 vCPUs (AMD EPYC).", "r²SCAN+rVV10 single point of a molecule in our DFT code, with a search for lower electronic states (8 atoms): 17 s on 8 vCPUs (AMD EPYC).", "r²SCAN+rVV10 search for saddles and their ends in our DFT code, with the learned potential PET-MAD choosing the steps (119 atoms): 25,463 s on 16 vCPUs (Intel Xeon).", "rev-vdW-DF2 single point of a molecule in our DFT code, with a search for lower electronic states (8 atoms): 20 s on 8 vCPUs (AMD EPYC).", "RPBE single point of a molecule in our DFT code, with a search for lower electronic states (8 atoms): 12 s on 8 vCPUs (AMD EPYC).", "HSE06-D3(BJ) single point of a molecule in our DFT code, with a search for lower electronic states (8 atoms): 24 s on 8 vCPUs (AMD EPYC).", "rev-vdW-DF2 single point in our DFT code, with a search for lower electronic states (111 atoms): 1,041 s on 16 vCPUs (Intel Xeon).", "RPBE single point in our DFT code, with a search for lower electronic states (111 atoms): 260 s on 16 vCPUs (AMD EPYC).", "HSE06-D3(BJ) single point in our DFT code, with a search for lower electronic states (111 atoms): 1,882 s on 32 vCPUs (Intel Xeon).", "rev-vdW-DF2 single points on 3 structures in our DFT code, with a search for lower electronic states (119 atoms): 1,576 s on 16 vCPUs (Intel Xeon).", "RPBE single points on 3 structures in our DFT code, with a search for lower electronic states (119 atoms): 1,288 s on 16 vCPUs (Intel Xeon).", "HSE06-D3(BJ) single points on 3 structures in our DFT code, with a search for lower electronic states (119 atoms): 127 s on one H100.", "r²SCAN+rVV10 force constants by finite differences in our DFT code, 4 runs (111 to 119 atoms): 1,346 to 5,100 s each on 16 vCPUs (AMD EPYC, Intel Xeon).", "r²SCAN+rVV10 force constants by finite differences in our DFT code (8 atoms): 147 s on 8 vCPUs (AMD EPYC)."]}